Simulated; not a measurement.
{"property": "core-level binding energies and their shifts (XPS)", "surface": "bare Mo(110)", "species": "SiMeCl3 (trichloro(methyl)silane), adsorbed whole. 2 of its Cl are each bonded to 1 Mo of the surface.", "structure_from": "r²SCAN+rVV10 in our DFT code relaxed it, after a search with a learned potential. It's the lowest structure found in which the adsorbate stays whole, but the search also met a lower product of a reaction. In that functional it lies at -0.81 eV from the clean slab and the free adsorbate.", "series": ["Core levels after adsorption of the methylchlorosilanes on bare Mo(110), changing the number of Cl", "Core levels after adsorption of SiMeCl3 on the close-packed faces of bare metals, changing the metal", "Core levels after adsorption of SiMeCl3 on the metals, nitrides and oxides that meet in selective deposition, changing the surface"], "slab": "The slab was cut from the bulk crystal, with 4 atomic layers. The lowest 2 are held at the bulk's places. Here its cell has 64 Mo, Si, C, 3 H and 3 Cl in all, on 1.12 nm², which makes 0.89 of the added species per nm².", "definition": "A binding energy is the energy that takes one electron out of that atom's core shell, with the other electrons relaxed and the nuclei held, as in the main line of an X-ray photoelectron spectrum (XPS). It counts from the Fermi level. For a shift from a gas, the clean face's work function is added. A shift is this line less the other, so that a positive one is a higher binding energy. Its initial-state part is the change in the depth of the shell's Kohn–Sham level without a hole, and its final-state part is the rest, which is negative where the hole is better screened. Satellites, multiplets and vibrations are left out.", "method": "Plane-wave PAW DFT in VASP 6.6.1, in r²SCAN, RPBE and PBEsol, all on that one structure, with a cutoff of 450 eV, real-space projectors, Gaussian smearing of 0.15 eV, a Γ-centred 3×3 mesh, and the Coulomb kernel cut off across the vacuum. The PAW files are Mo_sv, Si_GW, C, H and Cl_GW. Each energy is the difference of two self-consistent total energies, with and without the hole (ΔSCF). The hole is spherical and has no spin, and the rest of the core is frozen. The runs have no spin. The electron goes to the Fermi level. Our own classical correction, for a charge and its mirror image with the calculated dipole, takes out the repulsion of the hole's periodic images. Charges are Bader's, from critic2, and count the hole's own. They're only a rough guide to a shift, since a hole makes its atom's basin swell, and the border between two atoms of one element moves easily. So a species' gain of Bader electrons overstates what the hole draws from the slab, most of all where its atom is bonded to the surface. A bond here is a distance within about 0.4 Å of the sum of two covalent radii.", "scale": "The calculation gives only differences, so each functional is made to match one measured line of each element, which no shift depends on: Si 2p3/2 at 107.1 eV in SiH4 gas (our estimate from the 107.3 eV that Ozaki et al., 2016 give for Si 2p, which we take for the doublet's centre); Cl 2p3/2 at 207.39 eV in HCl gas (as given by Beach, 1985); C 1s at 290.84 eV in CH4 gas (as given by Wang and Chong, 2025); Mo 3d5/2 at 227.9 eV from the Fermi level in molybdenum (as given by the X-Ray Data Booklet).", "known_errors": "Our lab check was on faces of metals, clean and with atoms or small molecules. r²SCAN missed 19 measured shifts of the substrate's own top atoms by 0.07 eV on average, or 20% of their mean size (RPBE by 0.06 eV and PBEsol by 0.06 eV), and by 0.1 at most, and had the right sign in 15 of the 15 of 0.2 eV or more. It missed 34 binding energies by 0.20 eV on average, or 0.05% (RPBE by 0.26 eV and PBEsol by 0.27 eV), and by 0.7 at most. In a change of those from one species or surface to another it missed by 0.29 eV, or 23% of the changes' mean size. That met our own marks. It had no case like this one, with such a species on this sort of substrate, so these values' errors may be larger. On the molecules by which we chose the PAW files, r²SCAN's shifts differed on average from those of all-electron PySCF, whose whole core relaxes, by 0.18 eV for Si (7%; 6 molecules; 0.11 eV in the final-state part alone), 0.09 eV for Cl (3%; 7 molecules; 0.03 eV in the final-state part alone), 0.05 eV for C (1%; 10 molecules; 0.03 eV in the final-state part alone) and 0.17 eV for Mo (3%; 4 molecules; 0.04 eV in the final-state part alone). In tests on Al, Cu or Ru, a line moved by 0.02 eV on average and 0.07 at most with the holes twice as far apart, at the same coverage (6 holes, in PBEsol); by 0.01 eV on average and 0.02 at most with a finer k-mesh (6 holes, in PBEsol); by 0.04 eV on average and 0.14 at most with a cutoff of 600 eV and exact projectors (6 holes, in r²SCAN). At the top of a tall species the holes' distance moved one by 0.11 eV. No thicker slab of a metal was tested. No shift of a surface species from a free molecule was checked against measurements, and such a one also has the error of the face's vacuum level. The lines are for this coverage, and include the field of the species in the other cells. In three PBEsol tests outside metals, a quarter of the coverage moved a line by 0.14 to 0.37 eV, or 14 to 27% of the species' change to the vacuum level. A line also depends on its structure: bonds 0.02 Å shorter moved one molecule's Hf 4f by 0.22 eV.", "substrate": {"about": "Its own lines are of a hole in a supercell of 64 atoms of the bulk crystal, at the slab's calculated lattice. The scales' crystals have lattices of their own, so even a pure metal's line can differ a little from the one that sets its scale.", "binding_energy_eV": {"Mo 3d5/2": {"r²SCAN": 227.9, "RPBE": 227.9, "PBEsol": 227.9}}, "clean_face's_work_function_eV": {"r²SCAN": 4.63, "RPBE": 4.45, "PBEsol": 4.74}, "work_function_with_the_species_in_r²SCAN_eV": 3.84}, "lines": [{"line": "Si 2p3/2", "atom": "Si1", "which_is": "Si in SiMeCl3, bonded to C and 3 Cl", "atoms_like_it_with_itself": 1, "bond_lengths_ang": {"C": [1.83], "Cl": [2.03, 2.08, 2.08]}, "height_over_the_clean_face's_outermost_heavy_atom_ang": 3.7, "binding_energy_eV": {"r²SCAN": 103.04, "RPBE": 102.79, "PBEsol": 102.75}, "shifts": [{"from": "free SiMeCl3's Si bonded to C and 3 Cl", "eV": {"r²SCAN": -1.48, "RPBE": -1.7, "PBEsol": -1.52}, "initial-state_part_in_r²SCAN_eV": 1.21, "final-state_part_in_r²SCAN_eV": -2.69}], "in_r²SCAN": {"bader_charge_without_and_with_the_hole_e": [2.81, 1.82], "species'_gain_of_bader_electrons_with_the_hole": 0.82, "correction_for_the_hole's_images_already_included_eV": -0.01}}, {"line": "Cl 2p3/2", "atom": "Cl2", "which_is": "Cl in SiMeCl3, bonded to Si, and to Mo of the surface", "atoms_like_it_with_itself": 2, "bond_lengths_ang": {"Si": [2.08], "surface Mo": [2.72]}, "height_over_the_clean_face's_outermost_heavy_atom_ang": 2.8, "binding_energy_eV": {"r²SCAN": 200.68, "RPBE": 200.57, "PBEsol": 200.52}, "shifts": [{"from": "free SiMeCl3's Cl bonded to Si", "eV": {"r²SCAN": -0.96, "RPBE": -1.16, "PBEsol": -1.01}, "initial-state_part_in_r²SCAN_eV": 1.63, "final-state_part_in_r²SCAN_eV": -2.59}], "in_r²SCAN": {"bader_charge_without_and_with_the_hole_e": [-0.78, -0.17], "species'_gain_of_bader_electrons_with_the_hole": 0.49, "correction_for_the_hole's_images_already_included_eV": -0.02}}, {"line": "C 1s", "atom": "C3", "which_is": "C in SiMeCl3, bonded to 3 H and Si", "atoms_like_it_with_itself": 1, "bond_lengths_ang": {"H": [1.09, 1.09, 1.1], "Si": [1.83]}, "height_over_the_clean_face's_outermost_heavy_atom_ang": 3.7, "binding_energy_eV": {"r²SCAN": 285.03, "RPBE": 284.99, "PBEsol": 284.92}, "shifts": [{"from": "free SiMeCl3's C bonded to 3 H and Si", "eV": {"r²SCAN": -1.23, "RPBE": -1.39, "PBEsol": -1.27}, "initial-state_part_in_r²SCAN_eV": 0.94, "final-state_part_in_r²SCAN_eV": -2.17}], "in_r²SCAN": {"bader_charge_without_and_with_the_hole_e": [-0.83, -1.51], "species'_gain_of_bader_electrons_with_the_hole": 0.47, "correction_for_the_hole's_images_already_included_eV": -0.07}}, {"line": "Cl 2p3/2", "atom": "Cl4", "which_is": "Cl in SiMeCl3, bonded to Si", "atoms_like_it_with_itself": 1, "bond_lengths_ang": {"Si": [2.03]}, "height_over_the_clean_face's_outermost_heavy_atom_ang": 5.6, "doubt": "With a hole in every cell the work function is under 2 eV, so the species probably draws too many electrons. In one such test, putting the holes twice as far apart cut those by 30%, and the line by 0.11 eV. The hole draws much of an electron from the slab, although it lies over 4 Å above the surface. That state may be weak in a spectrum, whose main line would then lie higher.", "binding_energy_eV": {"r²SCAN": 200.92, "RPBE": 200.77, "PBEsol": 200.69}, "shifts": [{"from": "free SiMeCl3's Cl bonded to Si", "eV": {"r²SCAN": -0.72, "RPBE": -0.96, "PBEsol": -0.83}, "initial-state_part_in_r²SCAN_eV": 1.15, "final-state_part_in_r²SCAN_eV": -1.87}], "in_r²SCAN": {"bader_charge_without_and_with_the_hole_e": [-0.74, -0.1], "species'_gain_of_bader_electrons_with_the_hole": 0.68, "correction_for_the_hole's_images_already_included_eV": -0.15}}, {"line": "Mo 3d5/2", "atom": "Mo5", "which_is": "surface Mo bonded to 10 Mo, and to Cl of the species", "atoms_like_it_with_itself": 2, "bond_lengths_ang": {"Mo": "2.70 to 3.16", "species Cl": [2.72]}, "height_over_the_clean_face's_outermost_heavy_atom_ang": 0.1, "binding_energy_eV": {"r²SCAN": 227.74, "RPBE": 227.72, "PBEsol": 227.73}, "shifts": [{"from": "the substrate's own line", "eV": {"r²SCAN": -0.16, "RPBE": -0.18, "PBEsol": -0.16}, "initial-state_part_in_r²SCAN_eV": -0.01, "final-state_part_in_r²SCAN_eV": -0.15}], "in_r²SCAN": {"bader_charge_without_and_with_the_hole_e": [0.05, -0.38], "correction_for_the_hole's_images_already_included_eV": 0.0}}], "agreement_of_the_functionals": {"shifts_whose_sign_they_agree_on": 5, "shifts_whose_sign_they_disagree_on": 0, "their_mean_span": "0.17 eV, or 18% of the shifts' mean size"}, "clean_face's_top_atoms'_binding_energies_in_r²SCAN_eV": ["Mo bonded to 10 Mo, 0.0 Å deep: 227.71", "Mo bonded to 14 Mo, 2.1 Å deep: 228.03"], "structure": {"about": "In Å, with z along the outward normal. The atoms with lines are numbered, and the rest of the species and the slab's nearest atoms follow.", "cell_ang": [[10.891, 0.0, 0.0], [-3.63, 10.268, 0.0], [0.0, 0.0, 23.0]], "atoms": ["Si1 0.00 0.00 0.00", "Cl2 -0.34 -1.82 -0.94", "C3 -1.49 1.05 0.02", "Cl4 0.63 -0.44 1.88", "Mo5 1.38 0.95 -3.66", "H -1.27 1.99 0.53", "H -2.30 0.54 0.54", "H -1.84 1.29 -1.00", "Cl 1.60 0.92 -0.94", "Mo 2.29 2.23 -5.86", "Mo 0.48 -0.34 -5.85", "Mo -0.44 -1.62 -3.66", "Mo 0.47 3.53 -3.74", "Mo -1.36 0.96 -3.76", "Mo 4.13 0.95 -3.74", "Mo 2.32 -1.64 -3.75", "Mo 3.19 -0.33 -5.85", "Mo -0.42 2.22 -5.86", "Mo 3.21 3.52 -3.73", "Mo 6.83 0.95 -3.73", "Mo -2.25 3.51 -3.73"]}, "run_times": ["the ground state of a slab in VASP, in PBEsol and then RPBE and then r²SCAN (72 atoms): 2,505 s on 16 vCPUs (AMD EPYC).", "a core hole of a slab in VASP, in PBEsol and then RPBE and then r²SCAN, 5 runs (72 atoms): 3,047 to 4,808 s each on 16 vCPUs (AMD EPYC, Intel Xeon)."]}